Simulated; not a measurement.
{"material": "amorphous La₅₇Ta₃₇Ba₆ oxide", "nominal_atomic_percent": {"Ba": 2.11, "La": 20.07, "O": 64.79, "Ta": 13.03}, "how_its_cells_were_made": "The learned potential PET-MAD-S 1.6 cooled 6 melts of about 100 atoms (starting temperature 4100 to 4500 K) at 91 to 98 K/ps, with its pressure corrected to DFT's, to 45% of their starting temperature, and then to 300 K in a few ps. VASP, in r²SCAN+rVV10 without spin, then relaxed each glass's atoms and volume at 0 K. Springs kept the hot anions from pairing. So fast a quench leaves more disorder than a real glass has, and the composition may really crystallise or unmix.", "cell": "Number 4 of 5. One cell's values scatter about the glass's.", "atoms_in_the_cell": {"Ba": 2, "La": 21, "O": 66, "Ta": 13}, "structure": {"method": "A learned potential's quench, last relaxed in r²SCAN+rVV10 by our DFT code.", "cubic_cell_side_angstrom": 11.655, "positions_angstrom": {"Ba": [[1.43, 10.02, 7.91], [9.01, 10.61, 5.65]], "La": [[10.03, 4.48, 6.42], [4.64, 5.67, 10.71], [4.15, 9.37, 4.79], [7.43, 3.49, 11.44], [2.7, 10.78, 1.35], [3.84, 2.06, 3.36], [1.44, 2.21, 7.07], [4.77, 3.52, 6.71], [6.96, 8.97, 1.78], [6.99, 6.2, 7.41], [5.02, 9.21, 10.45], [1.11, 7.72, 11.13], [8.47, 6.94, 10.49], [10.13, 0.86, 1.83], [7.83, 2.43, 4.05], [9.84, 5.37, 2.0], [10.84, 3.37, 10.2], [8.67, 10.76, 10.12], [3.36, 1.8, 10.2], [1.55, 5.64, 8.25], [0.7, 7.67, 4.87]], "O": [[0.28, 3.13, 0.68], [3.18, 2.49, 5.53], [7.23, 3.86, 6.99], [0.57, 0.11, 0.96], [4.83, 6.43, 3.01], [0.46, 5.15, 2.5], [2.64, 6.22, 0.95], [9.3, 6.02, 8.32], [9.34, 4.83, 11.43], [9.07, 2.16, 6.24], [7.78, 1.11, 0.6], [11.64, 3.88, 8.05], [2.56, 7.9, 3.35], [3.41, 0.6, 7.95], [1.82, 9.74, 5.31], [7.49, 8.98, 11.12], [5.61, 3.76, 4.01], [11.48, 6.34, 6.62], [2.98, 3.47, 8.34], [5.59, 4.6, 1.12], [2.48, 7.48, 6.75], [8.42, 0.22, 8.03], [0.77, 1.43, 3.55], [9.38, 10.2, 1.33], [11.3, 10.25, 10.02], [0.7, 9.08, 1.37], [9.15, 8.7, 8.84], [6.88, 6.01, 4.86], [4.7, 9.2, 2.58], [2.27, 3.5, 2.47], [6.8, 5.28, 10.05], [10.25, 7.78, 3.4], [5.61, 2.02, 10.95], [9.52, 5.52, 4.4], [10.31, 3.08, 3.03], [5.73, 7.56, 9.01], [10.29, 0.99, 10.97], [6.05, 11.01, 9.27], [10.24, 7.58, 0.63], [5.62, 10.72, 0.6], [5.53, 10.94, 5.97], [0.13, 7.58, 8.95], [8.77, 7.51, 6.22], [8.62, 2.79, 9.28], [8.81, 0.55, 3.65], [5.32, 7.42, 0.53], [7.67, 6.63, 2.44], [3.87, 1.14, 1.05], [0.46, 0.23, 6.12], [11.01, 8.99, 6.52], [2.31, 11.24, 10.64], [6.0, 1.56, 7.56], [3.06, 3.82, 11.38], [0.89, 1.57, 9.53], [3.04, 7.27, 9.51], [5.31, 7.88, 6.28], [7.75, 8.89, 3.99], [7.82, 3.99, 2.31], [2.85, 11.43, 3.71], [3.12, 8.74, 0.38], [4.5, 5.66, 7.69], [0.48, 3.78, 5.21], [0.79, 5.33, 10.84], [11.34, 10.36, 3.52], [4.07, 9.61, 8.03], [6.0, 1.3, 2.7]], "Ta": [[7.92, 2.03, 7.74], [10.61, 8.94, 1.92], [4.15, 7.58, 7.7], [8.32, 7.1, 4.4], [3.75, 7.57, 1.9], [6.23, 5.12, 2.8], [1.04, 11.29, 4.45], [5.87, 0.87, 0.86], [5.06, 11.39, 7.71], [10.32, 7.68, 7.72], [1.65, 4.45, 0.77], [0.37, 0.14, 10.74], [0.48, 3.36, 3.42]]}}, "density": {"method": "The volume that VASP's r²SCAN+rVV10 gave after the learned potential's quench.", "known_error": "It was 4% from the measured density (root mean square) in 45 oxide glasses and dense films.", "g_per_cm3": 6.92}, "thermal_conductivity": {"method": "Calculated by the harmonic theory of Allen and Feldman, in r²SCAN+rVV10 without spin, by our plane-wave PAW DFT code. That relaxed the cell's atoms again at its volume, to 0.003 eV/Å, and found its force constants by perturbation theory, at 500 eV and Γ. They were interpolated to 4×4×4 wavevectors, with the long-ranged forces of the Born charges. A mode's diffusivity sums its couplings to the others by the heat flux, and we gave that sum's delta function a Gaussian's standard deviation of 0.89 meV, which is four spacings of the lower half of the modes. The modes have Bose–Einstein statistics, and the structure is frozen at every temperature. Anharmonicity, the long free paths of sound waves, any electrons' heat and a film's interfaces are left out.", "known_error": "It usually reads low, and it failed its check on films. For about 55 bulk oxide glasses at room temperature, it gave a median 0.8 of the measured value, and 0.65 to 1.1 for eight in ten. About a quarter of those were measured as diffusivities, which we multiplied by our own heat capacities. For 19 oxide and nitride films the median was 0.8 too, but that range was 0.5 to 1.6, and it predicted the changes between one laboratory's films no better than assuming none. In–Zn and In–Ga–Zn oxides read 0.45 to 0.75, and no oxide of Hf or Zr could be checked. Other temperatures are nearly unchecked, and the cold values can be much lower still, as Si₃N₄'s was at 100 K.", "cautions": ["Some of these results are doubtful; see the notes after them."], "at_300_k_w_per_m_k": 0.65, "along_x_y_and_z_at_300_k_w_per_m_k": [0.631, 0.678, 0.641], "by_temperature_w_per_m_k": {"100 K": 0.374, "150 K": 0.483, "200 K": 0.559, "250 K": 0.613, "300 K": 0.65, "400 K": 0.696, "500 K": 0.721, "600 K": 0.736}, "notes_on_the_results": {"cautions": ["In this cell, some interpolated modes away from Γ are imaginary, and are left out."]}}, "dielectric_response": {"method": "Perturbation theory in r²SCAN+rVV10 by our DFT code, on a shifted 2×2×2 mesh, with the ions' part from the harmonic modes at Γ. One soft mode can dominate that part in a cell.", "known_error": "These weren't themselves checked against measurements. In 356 oxide cells both constants were a median 2% above those of a method in VASP, whose static constant erred by about 25% against measured oxides. That one was 1.6 to 1.8 times too high for five of nine films with much La or Zr, and only 0.4 to 0.6 of the four highest measured constants, those of Nb₂O₅, SrTa₂O₆, LaLuO₃ and a bismuth borate.", "electronic_dielectric_constant": 4.13, "static_dielectric_constant": 31.2, "mean_born_charges_e": {"Ba": 2.78, "La": 4.22, "O": -2.49, "Ta": 5.42}}, "notes_on_the_results": {"remarks": ["One melt gave no relaxation. The relaxation stalled."]}, "run_times": ["r²SCAN+rVV10 relaxation, perturbation theory with a field and Allen–Feldman sums in our DFT code (102 atoms): 841 s on 16 vCPUs (AMD EPYC)."]}